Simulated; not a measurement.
{"material": "amorphous Zn₅₀Ge₃₀In₂₀ oxide", "nominal_atomic_percent": {"Ge": 12.5, "In": 8.33, "O": 58.33, "Zn": 20.83}, "how_its_cells_were_made": "The learned potential PET-MAD-S 1.6 cooled 6 melts of about 97 atoms (starting temperature 3300 to 3600 K) at 73 to 80 K/ps, with its pressure corrected to DFT's, to 45% of their starting temperature, and then to 300 K in a few ps. VASP, in r²SCAN+rVV10 without spin, then relaxed each glass's atoms and volume at 0 K. Springs kept the hot anions from pairing. So fast a quench leaves more disorder than a real glass has, and the composition may really crystallise or unmix.", "cell": "Number 6 of 6. One cell's values scatter about the glass's.", "atoms_in_the_cell": {"Ge": 12, "In": 8, "O": 56, "Zn": 20}, "structure": {"method": "A learned potential's quench, last relaxed in r²SCAN+rVV10 by our DFT code.", "cubic_cell_side_angstrom": 10.773, "positions_angstrom": {"Ge": [[10.12, 3.31, 1.19], [0.88, 8.29, 5.35], [5.78, 10.51, 6.86], [0.14, 2.99, 7.36], [5.44, 10.45, 2.58], [1.97, 9.14, 10.11], [2.76, 0.73, 2.3], [6.61, 6.09, 7.83], [2.49, 4.18, 9.2], [8.31, 9.12, 5.52], [6.54, 1.03, 9.3], [2.58, 3.98, 6.0]], "In": [[2.86, 6.58, 3.37], [8.17, 1.67, 6.57], [8.62, 1.03, 3.27], [9.72, 6.9, 3.03], [7.87, 5.79, 0.45], [0.16, 10.21, 7.89], [5.16, 8.65, 9.31], [4.97, 2.05, 4.36]], "O": [[5.2, 10.7, 8.66], [5.25, 7.25, 7.72], [0.59, 3.36, 2.47], [4.98, 6.97, 4.29], [2.43, 3.33, 0.02], [1.44, 0.75, 1.2], [6.05, 1.3, 6.04], [8.64, 2.8, 2.04], [1.57, 5.63, 9.7], [0.96, 6.32, 2.47], [10.72, 8.58, 3.89], [1.94, 10.62, 3.56], [7.08, 8.41, 9.95], [10.34, 2.25, 10.59], [1.02, 3.15, 5.72], [9.65, 9.85, 9.56], [9.01, 7.56, 1.03], [3.86, 2.78, 6.12], [6.55, 4.12, 0.88], [5.48, 1.97, 10.39], [9.47, 5.26, 4.36], [6.49, 1.14, 2.72], [8.53, 0.01, 5.03], [7.34, 5.93, 2.54], [9.78, 4.25, 7.4], [6.42, 9.07, 2.21], [4.19, 4.1, 8.79], [1.25, 9.77, 6.21], [6.98, 2.47, 8.26], [7.46, 10.76, 7.85], [9.85, 4.97, 0.66], [10.14, 1.41, 7.37], [8.81, 2.62, 4.74], [7.54, 0.51, 10.72], [4.66, 10.68, 4.12], [2.57, 7.99, 4.84], [9.39, 10.47, 1.86], [4.11, 10.64, 1.46], [0.38, 6.85, 6.23], [6.15, 4.83, 6.67], [8.24, 7.85, 4.35], [5.96, 3.84, 3.91], [1.06, 8.75, 0.8], [2.28, 5.0, 7.39], [8.11, 6.83, 7.37], [3.43, 2.26, 2.88], [1.5, 2.79, 8.47], [3.15, 4.93, 4.68], [0.88, 8.22, 8.95], [4.18, 9.72, 6.58], [3.69, 5.36, 1.93], [6.73, 5.5, 9.47], [9.42, 9.01, 6.86], [1.76, 10.69, 9.29], [6.59, 9.11, 6.02], [3.47, 8.33, 10.29]], "Zn": [[7.82, 9.31, 0.81], [1.21, 6.57, 7.98], [10.23, 8.28, 10.53], [6.59, 7.51, 3.39], [8.22, 8.9, 8.44], [7.89, 4.21, 3.72], [9.41, 5.85, 6.29], [9.51, 0.56, 0.03], [6.81, 2.18, 1.06], [2.96, 10.1, 5.13], [5.53, 3.92, 10.07], [1.0, 5.89, 0.67], [5.49, 4.9, 2.26], [0.47, 9.88, 2.38], [5.32, 3.15, 7.42], [4.74, 7.98, 5.92], [2.56, 3.75, 1.91], [10.55, 3.62, 4.24], [5.16, 5.2, 5.08], [1.54, 1.64, 10.26]]}}, "density": {"method": "The volume that VASP's r²SCAN+rVV10 gave after the learned potential's quench.", "known_error": "It was 4% from the measured density (root mean square) in 45 oxide glasses and dense films.", "g_per_cm3": 5.3}, "thermal_conductivity": {"method": "Calculated by the harmonic theory of Allen and Feldman, in r²SCAN+rVV10 without spin, by our plane-wave PAW DFT code. That relaxed the cell's atoms again at its volume, to 0.003 eV/Å, and found its force constants by perturbation theory, at 500 eV and Γ. They were interpolated to 4×4×4 wavevectors, with the long-ranged forces of the Born charges. A mode's diffusivity sums its couplings to the others by the heat flux, and we gave that sum's delta function a Gaussian's standard deviation of 1 meV, which is four spacings of the lower half of the modes. The modes have Bose–Einstein statistics, and the structure is frozen at every temperature. Anharmonicity, the long free paths of sound waves, any electrons' heat and a film's interfaces are left out.", "known_error": "It usually reads low, and it failed its check on films. For about 55 bulk oxide glasses at room temperature, it gave a median 0.8 of the measured value, and 0.65 to 1.1 for eight in ten. About a quarter of those were measured as diffusivities, which we multiplied by our own heat capacities. For 19 oxide and nitride films the median was 0.8 too, but that range was 0.5 to 1.6, and it predicted the changes between one laboratory's films no better than assuming none. In–Zn and In–Ga–Zn oxides read 0.45 to 0.75, and no oxide of Hf or Zr could be checked. Other temperatures are nearly unchecked, and the cold values can be much lower still, as Si₃N₄'s was at 100 K.", "at_300_k_w_per_m_k": 0.661, "along_x_y_and_z_at_300_k_w_per_m_k": [0.638, 0.645, 0.7], "by_temperature_w_per_m_k": {"100 K": 0.401, "150 K": 0.509, "200 K": 0.579, "250 K": 0.627, "300 K": 0.661, "400 K": 0.702, "500 K": 0.724, "600 K": 0.737}}, "dielectric_response": {"method": "Perturbation theory in r²SCAN+rVV10 by our DFT code, on a shifted 2×2×2 mesh, with the ions' part from the harmonic modes at Γ. One soft mode can dominate that part in a cell.", "known_error": "These weren't themselves checked against measurements. In 356 oxide cells both constants were a median 2% above those of a method in VASP, whose static constant erred by about 25% against measured oxides. That one was 1.6 to 1.8 times too high for five of nine films with much La or Zr, and only 0.4 to 0.6 of the four highest measured constants, those of Nb₂O₅, SrTa₂O₆, LaLuO₃ and a bismuth borate.", "electronic_dielectric_constant": 3.73, "static_dielectric_constant": 11.1, "mean_born_charges_e": {"Ge": 3.28, "In": 3.21, "O": -1.92, "Zn": 2.13}}, "run_times": ["r²SCAN+rVV10 relaxation, perturbation theory with a field and Allen–Feldman sums in our DFT code (96 atoms): 432 s on 16 vCPUs (AMD EPYC)."]}